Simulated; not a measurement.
{"series": "P on N's site in AlN, at each charge, as a scatterer of heat", "what_changes": "the charge", "about": "These values are gathered from the members' own records, and the series may have further members that aren't given here. A pair of members is compared in the methods that have both. The methods disagree on it if two put it in opposite orders, each by more than any stated margin, and it's otherwise too close to tell if one is within that margin. Signs are counted likewise. A percentage is null where the mean size is within the margin. Agreement between methods doesn't show that they're right.", "quantities": [{"quantity": "the thermal resistivity that 1e20 defects per cm³ add at 300 K, in m K/kW", "methods_and_checks": ["Each value is from VASP's force constants in that method, our T-matrix for one defect, and phono3py's Boltzmann equation, with our own sum over the three lowest branches. HSE06 and PBEsol take part of their force constants from r²SCAN, so the three aren't independent. Scattering by free carriers is left out, and for dopants that give them the measured added resistivity is typically four times r²SCAN's. For other impurities r²SCAN's is typically off by a factor of 1.6, either way. Both missed our pass mark of 1.5. Defects nearly always lower the conductivity, so the tally of signs says little here."], "members": [{"member": "a charge of +1", "r²SCAN": 6.38, "HSE06": 5.36}, {"member": "a charge of 0", "r²SCAN": 2.52, "HSE06": 2.6, "PBEsol": 3.05}], "agreement": {"all methods": {"on_each_member's_sign": {"agree": 2, "disagree": 0}, "on_each_pair's_order": {"agree": 1, "disagree": 0}}, "HSE06 against r²SCAN": {"on_each_member's_sign": {"agree": 2, "disagree": 0}, "on_each_pair's_order": {"agree": 1, "disagree": 0}, "mean_difference": -0.47, "mean_absolute_difference_as_percent_of_the_mean_size": 12.4, "mean_absolute_difference_in_changes_between_members_as_percent_of_their_mean_size": 28.5}}}, {"quantity": "the fall in the conductivity, as a mean over directions, at 300 K with 1e20 defects per cm³, in per cent", "methods_and_checks": ["Each value is from VASP's force constants in that method, our T-matrix for one defect, and phono3py's Boltzmann equation, with our own sum over the three lowest branches. HSE06 and PBEsol take part of their force constants from r²SCAN, so the three aren't independent. Scattering by free carriers is left out, and for dopants that give them the measured added resistivity is typically four times r²SCAN's. For other impurities r²SCAN's is typically off by a factor of 1.6, either way. Both missed our pass mark of 1.5. Defects nearly always lower the conductivity, so the tally of signs says little here."], "members": [{"member": "a charge of +1", "r²SCAN": 68.4, "HSE06": 64.2}, {"member": "a charge of 0", "r²SCAN": 46.1, "HSE06": 46.5, "PBEsol": 48.5}], "agreement": {"margin": 1.0, "all methods": {"on_each_member's_sign": {"agree": 2, "disagree": 0}, "on_each_pair's_order": {"agree": 1, "disagree": 0}}, "HSE06 against r²SCAN": {"on_each_member's_sign": {"agree": 2, "disagree": 0}, "on_each_pair's_order": {"agree": 1, "disagree": 0}, "mean_difference": -1.9, "mean_absolute_difference_as_percent_of_the_mean_size": 4.0, "mean_absolute_difference_in_changes_between_members_as_percent_of_their_mean_size": 20.6}}}, {"quantity": "the guest's mean stiffness against being moved alone, as a change in per cent from that of the atom that it replaces", "methods_and_checks": ["Each value is from VASP's force constants in that method, our T-matrix for one defect, and phono3py's Boltzmann equation, with our own sum over the three lowest branches. HSE06 and PBEsol take part of their force constants from r²SCAN, so the three aren't independent. Scattering by free carriers is left out, and for dopants that give them the measured added resistivity is typically four times r²SCAN's. For other impurities r²SCAN's is typically off by a factor of 1.6, either way. Both missed our pass mark of 1.5."], "members": [{"member": "a charge of +1", "r²SCAN": -20.0, "HSE06": -20.0}, {"member": "a charge of 0", "r²SCAN": 7.0, "HSE06": 5.0, "PBEsol": 4.0}], "agreement": {"margin": 2.0, "all methods": {"on_each_member's_sign": {"agree": 2, "disagree": 0}, "on_each_pair's_order": {"agree": 1, "disagree": 0}}, "HSE06 against r²SCAN": {"on_each_member's_sign": {"agree": 2, "disagree": 0}, "on_each_pair's_order": {"agree": 1, "disagree": 0}, "mean_difference": -1.0, "mean_absolute_difference_as_percent_of_the_mean_size": 7.4, "mean_absolute_difference_in_changes_between_members_as_percent_of_their_mean_size": 7.4}}}]}